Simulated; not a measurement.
{"formula": "La2YCoBi", "space_group": "P4/mmm", "property": "Bader charges", "method": {"name": "r²SCAN+rVV10, with Bader's analysis of the density", "program": "our DFT code", "known_error": "In our tests on over 100 crystals, our DFT code's and VASP's mean charges of an element differed by 0.01 e in the median, and by about 0.3 e at most, in perchlorates, where our DFT code's match a calculation with all the electrons."}, "notes": ["A Bader charge is not an oxidation state: in a salt it's usually smaller, and in an alloy it also counts how the atoms share the space.", "Our own script averages the atoms' charges, and gives any maximum of the density on a bond between two like atoms of a non-metal or metalloid to those atoms.", "Electrons between the atoms, as in an electride, count as an atom's unless the density has a maximum there.", "The values leave out spin–orbit coupling.", "The remaining notes are on the crystal's structure and ground state.", "r²SCAN puts the magnetic metals Cr, Fe and Co too low in energy beside many of their compounds, so one that has been made can seem unstable, most of all where that element is among its competing phases."], "values": {"mean_charges_e": {"La": 0.95, "Y": 1.54, "Co": -1.62, "Bi": -1.81}, "mean_basin_volumes_Å3": {"La": 25.7, "Y": 19.0, "Co": 21.6, "Bi": 49.8}}, "structure": {"cell": {"a": 5.057, "c": 5.54}, "sites": [["La", "2e", 0, 0.5, 0.5], ["Y", "1a", 0, 0, 0], ["Co", "1b", 0, 0, 0.5], ["Bi", "1c", 0.5, 0.5, 0]], "relaxed_in": "r²SCAN+rVV10", "starting_structure": "a calculated one from the Alexandria database"}, "ground_state": {"method": "r²SCAN+rVV10", "program": "our DFT code", "energy_above_hull_meV_per_atom": 91, "magnetic_order": "none"}, "run_times": {"this_property": ["Our DFT code, r²SCAN+rVV10 single point with Bader charges (5 atoms, 588 k-points): 18 s on 4 vCPUs (Intel Xeon)."]}}